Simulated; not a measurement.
{"property": "binding of a point defect to a dislocation", "host": "SiC", "host_structure": "zinc-blende", "dislocation": "90° Shockley partial", "burgers_vector": "1/6⟨112⟩, 1.78 Å long", "line": "⟨110⟩", "glide_plane": "{111}", "core": "C core", "form": "glide set, with the double-period reconstruction", "defect": "Ni in place of Si", "series": ["Substitutes for Si, and its vacancy, at the 90° Shockley partial (C core; double period) in 3C-SiC, by defect", "Ni in place of Si at the dislocations of 3C-SiC, by dislocation"], "definition": "The defect's energy in the perfect crystal less that at its best place found at the core, each over the same cell without it, so that a positive value means attraction. The defect is defined by the atoms added and removed, and may take any shape. The main value has the Fermi level at the middle of each method's own gap, and on each side the charge that HSE06 makes stable there, among those found. The cores' own bands keep their filling.", "cell": "A periodic cell of 576 atoms, 12.3 Å long along the line, has two straight dislocations of opposite sign, joined by a ribbon of intrinsic stacking fault. Each lies 15 Å from the nearest other, and the cell was strained to cancel its mean stress, except along the line. The two cores are chemically unlike. One dislocation takes the defect.", "method": "Plane-wave PAW DFT in our DFT code, at 0 K, with no vibrations or spin–orbit coupling. Every run has a cutoff of 330 eV (the middle of its fade, and below the program's default for many elements) and Gaussian smearing of 0.01 eV. r²SCAN relaxed the structures, at its own lattice. The values in HSE06 and a dielectric-dependent r²SCAN hybrid (15.3% exact exchange, which is 1/ε∞ in r²SCAN) are single points on those. Each supercell's energy follows our DFT code's search for lower electronic states, magnetic ones included. The reference is a perfect supercell of 576 atoms with the same length along the line. Forces are under 0.02 eV/Å, at the k-point (¼, ¼, ¼). Charged cells have Kumagai and Oba's correction, with r²SCAN's static permittivity (a mean of 9.8), and the two cells are aligned by the potential at the atoms farthest from the cores. A charge counts only where our own test finds its carriers bound to the defect, and not spread through the cell or along a core. A carrier that only a hybrid's own relaxation would trap is missed.", "search": "At the core the learned potential PET-OMat made 65 relaxations, from unlike sites and from random leaps. At each charge of the main search another learned potential relaxed 45 starts. DFT relaxed 19 structures: the lowest of those and some sites picked for their strain or bonding, and at other charges its own lowest and some with a bond opened. The perfect crystal was searched likewise, with 5 in DFT.", "known_errors": "This kind of calculation missed its small check against measurements. In Si, r²SCAN binds neutral O 44% and neutral B 90% more strongly than measured, and neutral Au 53% more weakly, though measurements average over sites. A weaker check of sites, mostly against images of nitride alloys, passed with 9 of 10: in eight cases in GaN, AlN and diamond (four from one experiment) r²SCAN puts the solute on the observed side of the core, as its size alone would, and in GaN it picks the dislocation that gathers more Al, but not the one that gathers more Mg. Binding energies in other hosts, and the charge levels, are unchecked. In 15 repeats, a cell with 1.8 times the atoms changed r²SCAN's binding by 0.025 eV (3%) on average, and by up to 0.08 eV (20%) for a charged dopant in GaAs. In 5, a longer line changed it by 0.016 eV (1%) on average. In 29 random cases, two searches from different seeds, one twice as wide and neither with exchanges of atoms, gave main values within 0.05 eV in 25. For a vacancy and an interstitial in SiC they differed by 0.6 and 0.7 eV (19 and 66%). In 6 cases the energy at some charge differed by over 0.1 eV, so the other charges and the levels are less sure. On 67 bindings in 14 semiconductors, r²SCAN in VASP differed by 0.024 eV (2%) on average, and at most by 0.18 eV (43%), for Cu in InP. That leaves out five in which VASP ended in another spin state, and those in which it gave no value. In 58 tests of r²SCAN, PBEsol and RPBE on small cells, these settings gave forces within 0.5% of those at 600 eV with the default cores.", "charge": {"at_the_core": 0, "in_the_perfect_crystal": -1}, "binding_energy_eV": {"r²SCAN": 1.4, "HSE06": 1.31, "dielectric-dependent r²SCAN hybrid": 1.24}, "agreement": "All find attraction. They span 0.16 eV, or 12% of their mean size.", "by_charge": {"+2": {"r²SCAN at the core": "leaves holes in a band", "r²SCAN in the perfect crystal": "4 C at 1.91 Å, 0.0 μB"}, "+1": {"r²SCAN at the core": "4 C at 1.89–2.01 Å, 1.0 μB, but not stable while the clean core is neutral, so the core itself may hold these carriers", "r²SCAN in the perfect crystal": "4 C at 1.93 Å, 1.0 μB"}, "0": {"r²SCAN at the core": "4 C at 1.88–2.15 Å, 2.0 μB", "r²SCAN in the perfect crystal": "4 C at 1.95 Å, 2.0 μB", "binding_eV": {"r²SCAN": 1.4, "HSE06": 1.51}}, "−1": {"r²SCAN at the core": "4 C at 1.89–2.10 Å, 1.0 μB", "r²SCAN in the perfect crystal": "4 C at 1.98 Å, 3.0 μB", "binding_eV": {"r²SCAN": 1.26, "HSE06": 1.26}}, "−2": {"r²SCAN at the core": "4 C at 1.88–2.22 Å, 0.0 μB, but not stable while the clean core is neutral, so the core itself may hold these carriers", "r²SCAN in the perfect crystal": "4 C at 1.98–1.99 Å, 2.0 μB, and metastable, as freeing carriers to a band gains 0.41 eV"}}, "charge_levels": {"about": "Transitions between the charges that count, in eV above the perfect crystal's valence edge, so with no shallow, hydrogen-like ones. HSE06 has only the charges that r²SCAN makes stable in or near its gap, at the core or in the crystal. The core's are given only within the window in which the clean core stays neutral, as judged by the clean array's bands and by opening a bond to trap two carriers.", "r²SCAN": {"crystal's_gap": 1.72, "in_the_perfect_crystal": {"+2/+1": 0.03, "+1/0": 0.41, "0/−1": 0.86}, "window": [0.52, 1.72], "at_the_core": {"0/−1": 1.01}, "binding_eV_with_the_Fermi_level_at_the_window's_ends": [1.4, 1.26]}, "HSE06": {"crystal's_gap": 2.23, "in_the_perfect_crystal": {"+2/+1": 0.06, "+1/0": 0.5, "0/−1": 0.92}, "window": [0.55, 2.23], "at_the_core": {"0/−1": 1.17}, "binding_eV_with_the_Fermi_level_at_the_window's_ends": [1.51, 1.26]}}, "by_place": {"about": "r²SCAN's binding at each unlike place that it relaxed, with the charge 0 there and in the perfect crystal.", "columns": ["x from the core's middle (Å)", "y", "the clean site's volume (% over the crystal's)", "nearest atoms", "binding (eV)"], "rows": [[-0.4, 0.6, 5.1, "4 C at 1.88–2.15 Å", 1.4], [0.1, -1.8, -0.6, "4 C at 1.90–1.97 Å, with 0 μB, for 2 in the crystal", 1.19], [0.1, -1.8, -1.2, "4 C at 1.91–1.96 Å, with 0 μB, for 2 in the crystal", 1.18], [0.5, 0.6, 4.4, "4 C at 1.88–2.05 Å", 1.09], [3.0, 0.6, 6.8, "4 C at 1.88–2.09 Å", 0.67], [-8.8, -6.9, 0.2, "4 C at 1.95–1.96 Å", 0.04, "between the dislocations"], [-1.7, -4.5, -4.6, "4 C at 1.87–1.94 Å", -0.07]]}, "structures_in_r²SCAN": {"about": "Of the main states. Atoms are given in Å from the guest, with z along the line, and at the core y normal to {111}. The crystal's nearest neighbours are 1.89 Å apart. A Löwdin charge depends on its basis, and suits only a comparison of the two places.", "clean_core": {"period_ang": 6.16, "in_6.16_ang_of_line": {"rings_of_3_4_5_or_7_atoms": {"5": 4, "7": 8}, "atoms_without_their_four_usual_neighbours": {"C bonded to 1 C and 3 Si": 4}}, "shortest_and_longest_bonds_ang": {"Si–C": [1.82, 2.01], "C–C": [1.68, 1.69]}, "least_and_greatest_bond_angle_deg": [92, 136]}, "at_the_core": {"ang_from_the_core's_middle": 0.7, "side": "away from the extra half-plane (stretched)", "clean_site's_Voronoi_volume_percent_over_the_crystal's": 5.1, "clean_site's_neighbours": {"C": 4}, "electron's_potential_energy_at_the_clean_site_over_the_far_atoms'_eV": -0.18, "nearest_atoms": "4 C at 1.88–2.15 Å", "ang_off_its_site": 0.13, "host_atoms_that_moved_over_0.3_bonds": 0, "Lowdin_charge_e": 1.0, "moment_added_to_the_cell_muB": 2.0, "guest's_Hirshfeld_moment_muB": 0.93, "atoms": ["Ni 0.00 0.00 0.00", "C 1.05 -0.69 -1.41", "C -1.82 -0.67 -0.44", "C 0.44 1.95 -0.33", "C -0.27 -0.78 1.98", "C 2.50 -0.69 -0.64", "Si -0.46 2.50 1.21", "Si -2.63 0.03 1.07", "Si 0.30 -2.55 1.32", "Si 0.47 -2.53 -1.78", "C -1.74 -0.74 2.52", "Si -2.46 0.02 -2.03", "Si -0.45 2.54 -1.88", "Si 0.96 0.05 3.05", "C -2.34 1.92 1.15", "Si -2.11 -2.52 -0.39", "Si 0.96 0.07 -3.19"]}, "in_the_perfect_crystal": {"nearest_atoms": "4 C at 1.98 Å", "ang_off_its_site": 0.0, "host_atoms_that_moved_over_0.3_bonds": 0, "Lowdin_charge_e": 1.12, "moment_added_to_the_cell_muB": 3.0, "guest's_Hirshfeld_moment_muB": 1.56, "charge_correction_eV": 0.09, "atoms": ["Ni 0.00 0.00 0.00", "C 0.93 -0.66 -1.61", "C 0.93 -0.66 1.61", "C -1.86 -0.66 0.00", "C 0.00 1.98 0.00", "Si 0.01 0.00 -3.07", "Si 0.01 0.00 3.07", "Si -1.78 -2.50 0.00", "Si 1.77 2.51 0.00", "Si -2.66 0.00 -1.53", "Si 0.89 -2.50 1.54", "Si 0.89 -2.50 -1.54", "Si -2.66 0.00 1.53", "Si 2.66 0.00 -1.54", "Si -0.88 2.51 -1.53", "Si -0.88 2.51 1.53", "Si 2.66 0.00 1.54"]}}, "run_times": ["r²SCAN relaxation of the host alone in the dipole's cell, with a search for lower electronic states, in our DFT code (576 atoms): 19 s on one H100.", "a search of a defect's sites and shapes, with the learned potential PET-OMat, 2 runs (576 atoms): 169 to 322 s each on 16 vCPUs (AMD EPYC).", "r²SCAN relaxation of the defect in the dipole's cell, with a search for lower electronic states, in our DFT code, 19 runs (576 atoms): 32 to 64 s each on one H100.", "relaxations with a learned potential, and not DFT, 10 runs (576 atoms): 3 to 11 s each on one shared H100.", "HSE06 single point of the defect in the dipole's cell, with a search for lower electronic states, in our DFT code, 4 runs (576 atoms): 74 to 111 s each on one H100.", "HSE06 single point of the host alone in the dipole's cell, with a search for lower electronic states, in our DFT code (576 atoms): 29 s on one H100.", "r²SCAN relaxation of carriers that the clean core traps, in the dipole's cell, with a search for lower electronic states, in our DFT code, 2 runs (576 atoms): 24 to 63 s each on one H100.", "dielectric-dependent r²SCAN hybrid single point of the defect in the dipole's cell, with a search for lower electronic states, in our DFT code (576 atoms): 95 s on one H100.", "dielectric-dependent r²SCAN hybrid single point of the host alone in the dipole's cell, with a search for lower electronic states, in our DFT code (576 atoms): 43 s on one H100.", "r²SCAN relaxation of the host alone in the perfect supercell, with a search for lower electronic states, in our DFT code (576 atoms): 245 s on 16 vCPUs (AMD EPYC).", "r²SCAN relaxation of the defect in the perfect supercell, with a search for lower electronic states, in our DFT code, 5 runs (576 atoms): 31 to 42 s each on one H100.", "HSE06 single point of the defect in the perfect supercell, with a search for lower electronic states, in our DFT code, 5 runs (576 atoms): 39 to 209 s each on one H100.", "HSE06 single point of the host alone in the perfect supercell, with a search for lower electronic states, in our DFT code (576 atoms): 29 s on one H200.", "dielectric-dependent r²SCAN hybrid single point of the defect in the perfect supercell, with a search for lower electronic states, in our DFT code (576 atoms): 48 s on one H100.", "dielectric-dependent r²SCAN hybrid single point of the host alone in the perfect supercell, with a search for lower electronic states, in our DFT code (576 atoms): 36 s on one H200."]}